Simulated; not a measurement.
{"formula": "Ca2Ir4SnGe3", "space_group": "P-4m2", "property": "band gap", "method": {"name": "HSE06, without phonons or spin–orbit coupling", "program": "dft", "known_error": "In our tests HSE06 closed several narrow gaps, of up to 0.3 eV, and an optical one of 0.75 eV. A zero can also be false where the real crystal has a lower symmetry."}, "values": {"band_gap_eV": 0.0, "band_gap_with_spin_orbit_eV": null}, "structure": {"cell": {"a": 4.227, "c": 10.482}, "sites": [["Ca", "2g", 0, 0.5, 0.2386], ["Ir", "1a", 0, 0, 0], ["Ir", "1b", 0.5, 0.5, 0], ["Ir", "2g", 0, 0.5, 0.6417], ["Sn", "1c", 0.5, 0.5, 0.5], ["Ge", "1d", 0, 0, 0.5], ["Ge", "2g", 0, 0.5, 0.8756]], "relaxed_in": "r²SCAN", "starting_structure": "a calculated one from the Alexandria database"}, "ground_state": {"method": "r²SCAN", "program": "dft", "energy_above_hull_meV_per_atom": 47, "band_gap_eV": 0.0, "band_gap_with_spin_orbit_eV": 0.0, "magnetic_order": "none"}, "notes_on_the_results": {"notes": ["HSE06 with spin–orbit coupling wasn't run, since so plain a metal would have no gap with it either."]}, "run_times": {"this_property": ["HSE06 single point with band energies (10 atoms, 147 k-points, bands at 12 k-points): 49 s on 16 vCPUs (AMD EPYC)."]}}